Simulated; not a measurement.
{"formula": "RbErO2", "space_group": "R-3m", "property": "lattice thermal conductivity", "of": {"temperature_K": 600}, "method": {"name": "the phonons' Boltzmann equation with three-phonon, four-phonon and isotope scattering, and wave-like tunnelling between branches, on forces from r²SCAN", "program": "Our DFT code, phono3py 4.13 and FourPhonon 1.3, with our own scripts for the force constants", "known_error": "In our test of r²SCAN near 300 K on 7 crystals with such strongly damped phonons, it was typically a factor of 1.4 from the measured value, and mostly too low."}, "notes": ["The conductivity is a mean over directions, for the perfect lattice as it is at 0 K, whether or not that survives to this temperature.", "The force constants were fitted to the forces in 108 randomly displaced supercells, with Born charges found by perturbation theory in our DFT code with r²SCAN.", "The strongest bonds set the cubic forces' share, which says little of a loosely held atom.", "The carriers' medians are weighted by the heat that each mode carries, and that of the free path needn't be the product of the other two. These medians follow whichever modes still carry the heat, so more scattering can raise them.", "The carriers' speed along a direction is only its part that way, and the figures that name no direction are of the mean.", "Branches are counted from the lowest at each wavevector.", "The phonons' mesh has 3,969 wavevectors, and a listed mode's share of the heat is that of all its equivalent wavevectors together. The modes nearest Γ also stand for the longer waves that the mesh misses, so their shares, and those of the lowest frequencies, depend on the mesh. The four-phonon rates are sampled at random, so the lifetime and share of a mode that is scattered mostly that way can be far off.", "Tunnelling between branches is in the conductivity, and is left out of the shares of the heat and of the medians.", "The 4f levels of Er, which scatter phonons and hold heat in a real crystal, are left out.", "Wavevectors q are in the reciprocal axes of the conventional cell.", "Our tests of these vibrations against measurement had no crystal with a partly filled 4f shell in the core.", "The remaining notes are on the crystal's structure and ground state.", "Er is calculated as trivalent, with its 4f electrons held in the core, so their moment and levels are left out. Its PAW file is pslibrary's, regenerated with an added f projector that was set by agreement with VASP.", "The gap in r²SCAN is usually too narrow, but the 4f levels that are left out, above all Pr's and Tb's, can really lie inside a wide gap, and make the real one narrower still."], "caution": "Some of these results are doubtful; see the notes after them.", "values": {"conductivity_W_per_m_K": 3.9, "conductivity_by_axis_W_per_m_K": {"a": 4.7, "b": 4.7, "c": 2.3}, "isotopically_pure_conductivity_W_per_m_K": 3.9, "conductivity_in_100_nm_grains_W_per_m_K": 3.3, "conductivity_by_axis_within_one_100_nm_grain_W_per_m_K": {"a": 4.0, "b": 4.0, "c": 1.9}, "frequency_below_which_heat_is_carried_in_100_nm_grains_cm-1": {"50%": 91, "90%": 177}, "percent_of_heat_by_the_lowest_three_branches_in_100_nm_grains": 53, "lattice_thermal_diffusivity_mm2_per_s": 1.6, "isochoric_heat_capacity_MJ_per_m3_K": 2.41, "heat_carriers": {"median_free_path_nm": 9.1, "median_speed_km_per_s": 2.5, "median_lifetime_ps": 3.7, "percent_of_heat_capacity_that_carries_half_the_heat": 3.2}, "heat_carriers_along_the_best_direction": {"median_speed_km_per_s": 1.9, "median_lifetime_ps": 3.5, "percent_of_heat_capacity_that_carries_half_the_heat": 2.4}, "heat_carriers_along_the_worst_direction": {"median_speed_km_per_s": 1.6, "median_lifetime_ps": 5.4, "percent_of_heat_capacity_that_carries_half_the_heat": 0.76}, "frequency_below_which_heat_is_carried_cm-1": {"50%": 83, "90%": 164}, "percent_of_heat_by_frequency_cm-1": {"0 to 50": 27, "50 to 100": 36, "100 to 150": 24, "150 to 200": 6, "200 to 250": 0, "250 to 300": 1, "300 to 350": 2, "over 350": 3}, "percent_of_heat_by_branch": {"1": 16, "2": 21, "3": 22, "4": 11, "5": 16, "6": 7, "7 to 12": 7}, "modes_that_carry_the_most_heat": [{"branch": 3, "at": "q = (1/21, 0, 0)", "equivalent_wavevectors": 6, "frequency_cm-1": 29, "speed_km_per_s": 5.3, "lifetime_ps": 32, "percent_of_heat": 4.2}, {"branch": 2, "at": "q = (1/21, 0, 0)", "equivalent_wavevectors": 6, "frequency_cm-1": 17, "speed_km_per_s": 3.2, "lifetime_ps": 51, "percent_of_heat": 2.4}, {"branch": 1, "at": "q = (1/21, 0, 1/3)", "equivalent_wavevectors": 6, "frequency_cm-1": 20, "speed_km_per_s": 2.7, "lifetime_ps": 64, "percent_of_heat": 2.0}, {"branch": 2, "at": "q = (1/21, 0, 1/3)", "equivalent_wavevectors": 6, "frequency_cm-1": 25, "speed_km_per_s": 3.1, "lifetime_ps": 28, "percent_of_heat": 1.2}, {"branch": 3, "at": "q = (0, 1/21, 1/3)", "equivalent_wavevectors": 6, "frequency_cm-1": 35, "speed_km_per_s": 4.4, "lifetime_ps": 14, "percent_of_heat": 1.1}, {"branch": 2, "at": "q = (0, 1/21, 1/3)", "equivalent_wavevectors": 6, "frequency_cm-1": 25, "speed_km_per_s": 3.1, "lifetime_ps": 27, "percent_of_heat": 1.1}, {"branch": 3, "at": "q = (1/21, 1/21, 1/3)", "equivalent_wavevectors": 12, "frequency_cm-1": 52, "speed_km_per_s": 4.6, "lifetime_ps": 6.1, "percent_of_heat": 0.9}, {"branch": 3, "at": "q = (1/21, 1/21, 0)", "equivalent_wavevectors": 6, "frequency_cm-1": 49, "speed_km_per_s": 4.9, "lifetime_ps": 10, "percent_of_heat": 0.9}], "heat_capacity_weighted_anharmonic_linewidth_percent_of_frequency": 4.1, "cubic_forces_at_classical_thermal_displacements_percent_of_harmonic": 26, "four_phonon_percent_of_heat_carrying_phonons_scattering": 21, "tunnelling_percent_of_conductivity": 6}, "structure": {"cell": {"a": 3.435, "c": 19.481}, "sites": [["Rb", "3a", 0, 0, 0], ["Er", "3b", 0, 0, 0.5], ["O", "6c", 0, 0, 0.2247]], "relaxed_in": "r²SCAN", "starting_structure": "a measured one from the Crystallography Open Database"}, "ground_state": {"method": "r²SCAN", "program": "our DFT code", "energy_above_hull_meV_per_atom": 0, "magnetic_order_without_4f_moments": "none"}, "notes_on_the_results": {"notes": ["The conductivity would be 37% higher without four-phonon scattering, and 5% lower in the relaxation-time approximation.", "Our own correction for the longest sound waves, which phono3py's mesh samples poorly, gives 6% of the conductivity.", "The grains' walls are taken to scatter every phonon. The conductivity in grains includes 0.23 W/(m K) of tunnelling, which was calculated again with the walls' scattering added to the modes' widths. The values by axis within one grain include tunnelling.", "Tunnelling isn't calculated again for the mean values without four-phonon scattering and with one isotope of each element, but is held at 0.23 W/(m K).", "By the fitted force constants, the lowest optical mode at Γ is 70 cm⁻¹, moving the atoms mostly perpendicular to c, with 69% of its kinetic energy on Rb and 29% on Er; and the lowest mode of the waves that double the cell, at q = (0, 0, 3/2), is 42 cm⁻¹, moving the atoms mostly perpendicular to c, with 88% of its kinetic energy on Er and 12% on O. A mode can be low because its atoms are heavy, so these shares needn't show which atom is held most loosely.", "At 600 K its phonons are strongly damped. Heat then also shifts their frequencies, which is left out, and can change the value by a third or more.", "A separate calculation of its harmonic spectrum, by frozen waves, found no imaginary mode at its own wavevectors."]}, "run_times": {"this_property": ["Drawing of randomly displaced supercells: 1 s on 4 vCPUs (AMD EPYC).", "Our DFT code, r²SCAN single point, 110 runs: from 6 s (16 atoms, 8 k-points) to 25 s (32 atoms, 12 k-points) on 4 vCPUs, summing to 22 min.", "Our DFT code, r²SCAN single point, 2 runs (32 atoms, 18 k-points): 10 to 12 s each on 16 vCPUs (AMD EPYC).", "Our DFT code, r²SCAN DFPT permittivity and Born charges with their ground state (4 atoms, 196 k-points, 256-point k-mesh for the field's response in a reduced basis, 672-point k-mesh for the sum of the electric susceptibility): 88 s on 4 vCPUs (AMD EPYC).", "phono3py and FourPhonon, phonon Boltzmann transport with three-phonon scattering and randomly sampled four-phonon processes, after a fit of force constants to given forces (4 atoms, 3,969 three-phonon q-points): 3.2 min on 16 vCPUs (AMD EPYC).", "Together these used 2.5 vCPU-hours."]}}